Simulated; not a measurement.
{"formula": "Cs2LiGaF6", "space_group": "P-3m1", "property": "relaxed structure and formation energy", "method": {"name": "r²SCAN", "program": "dft", "known_error": "On oxides and halides in our tests, it missed measured formation enthalpies by 0.07 eV per atom and volumes by 1% on average. Its competing phases and elements may have used any of our builds. Put on one zero, their energies agreed within 0.13 meV per atom in nine of ten, but about one magnetic run in fifty ended in another state."}, "notes": ["A learned potential took the relaxation's first steps, and DFT finished it. No distortion of lower symmetry was looked for, except any that an order of spins or orbitals brings, so the crystal may be unstable against one.", "The hull is built from a list of measured and predicted phases of these elements, in the same method. Most of those were relaxed by a learned potential and then loosely by DFT, which in a few left the potential's cell as it was.", "The formation energy is relative to bcc Cs, bcc Li, α-Ga and F₂ molecules.", "Our list of phases has no other structure of this formula, so none was compared.", "The gap of a halide in r²SCAN is typically 25 to 35% too narrow, by our tests."], "values": {"formation_energy_eV_per_atom": -3.083, "energy_above_hull_meV_per_atom": 0, "cohesive_energy_eV_per_atom": 4.19, "band_gap_eV": 7.47, "gap_is_direct": true, "least_direct_gap_eV": 7.47, "density_g_per_cm3": 4.47, "volume_Å3_per_atom": 16.97, "magnetic_order": "none", "dimensions_of_bonding": 3, "is_polar": false, "nearest_neighbours_Å": {"Ga–F": 1.9, "Li–F": 2.02, "Cs–F": 3.14}, "neighbours": {"Cs": "12 F (6 at 3.14, 3 at 3.27 and 3 at 3.30 Å) [CsF₁₂ anticuboctahedron]", "Li": "6 F at 2.02 Å [LiF₆ octahedron, angles 80 to 100°]", "Ga": "6 F at 1.90 Å [GaF₆ octahedron, angles 86 to 94°]", "F": "1 Ga at 1.90 Å, 1 Li at 2.02 Å and 4 Cs (2 at 3.14, 1 at 3.27 and 1 at 3.30 Å)"}, "shortest_distances_of_other_pairs_Å": {"Li–Ga": 2.52, "Cs–Li": 3.78, "Cs–Ga": 3.85}, "lowest_mixture_of_other_formulas": [{"formula": "Cs2GaF5", "space_group": "P4/mmm", "share_of_atoms": 0.8, "formation_energy_eV_per_atom": -3.054, "structure_is_from": "OQMD"}, {"formula": "LiF", "space_group": "Fm-3m", "share_of_atoms": 0.2, "formation_energy_eV_per_atom": -3.171, "structure_is_from": "the Materials Project"}], "energy_above_that_mixture_meV_per_atom": -5}, "measured": ["Measured at an unlisted temperature: a = 6.249 Å and c = 5.086 Å (Babel and Haegele, Journal of Solid State Chemistry 18, 39, 1976; COD 1529579). The relaxed volume is 1.3% smaller. In the measured cell, the relaxed fractional coordinates put every atom within 0.04 Å of its measured place.", "Measured: volume 17.20 Å³/atom (diffraction)."], "structure": {"cell": {"a": 6.231, "c": 5.047}, "sites": [["Cs", "2d", "1/3", "2/3", 0.2276], ["Li", "1a", 0, 0, 0], ["Ga", "1b", 0, 0, 0.5], ["F", "6i", 0.1388, 0.8612, 0.731]], "relaxed_in": "r²SCAN", "before_relaxation": {"source": "a measured one from the Crystallography Open Database", "space_group": "P-3m1", "cell": {"a": 6.249, "c": 5.086}, "sites": [["Cs", "2d", "1/3", "2/3", 0.2301], ["Li", "1a", 0, 0, 0], ["Ga", "1b", 0, 0, 0.5], ["F", "6i", 0.139, 0.861, 0.7382]]}}, "notes_on_the_results": {"notes": ["Through its 6 F, Li shares faces with 2 Ga. Through its 6 F, Ga shares faces with 2 Li. That count leaves out Cs.", "The relaxed crystal is itself among the listed phases, one from the Materials Project, and the Materials Project or the COD lists a sample in its space group.", "No moments survive from a start with parallel spins.", "The band gap is direct, at Γ."]}, "run_times": {"relaxation_and_ground_state": ["r²SCAN single point, 2 runs (10 atoms): 5 s (80 k-points, spin-polarised) and 10 s (252 k-points) on 4 vCPUs (AMD EPYC).", "r²SCAN relaxation (10 atoms, 80 k-points, 5 steps): 11 s on 4 vCPUs (AMD EPYC).", "r²SCAN single point with band energies, 2 runs (10 atoms, 80 k-points): 3 s (bands at 4 k-points) and 9 s (bands at 51 k-points) on 4 vCPUs (AMD EPYC).", "Together these used 2.5 vCPU-minutes."]}}